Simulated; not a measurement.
{"material": "amorphous Si₀.₇Sr₀.₃O₁.₂₄N₀.₃₁ on GaN", "family": "amorphous insulators on GaN and silicon carbide", "design": {"channel": "GaN", "host": "Si", "guest": "Sr", "share": 0.3, "nitrogen": 0.2}, "what": "one periodic stack of amorphous Si₀.₇Sr₀.₃O₁.₂₄N₀.₃₁ and GaN(0001), with two interfaces", "formula": "Ga120Sr14H18N136O65Si33", "method": "Quenched from the melt with the learned potential PET-MAD, and partly relaxed in r²SCAN with the channel's inner planes held. The barriers use this stack's line-up, HSE06 edges for the channel, and dielectric-dependent PBE0 edges for the vibrating glass. The channel is two mirrored halves, whose backs are capped with hydrogen and face each other across a gap.", "check_against_measurements": {"summary": "Barriers for holes were compared with 18 photoemission values from three groups, mostly of simple oxides on GaN. A change of insulator within one group's values was 0.63 eV off, against 1.03 eV for predicting no change, but among the metal oxides alone it was hardly better than predicting no change. Barriers for electrons failed the same check (1.6 eV off, no better than no change), and oxynitrides, the interface's own dipole and the other properties are unchecked.", "properties": {"barrier for holes": {"bar": "missed, with an error in a change of 0.63 eV, where 0.5 was allowed and predicting no change gives 1.03", "least_change_taken_as_resolved": "0.65 eV"}}, "failed": {"barrier for electrons": "an error in a change of 1.63 eV, against a bar of 0.50 and 1.60 for predicting no change"}}, "known_limit": "Against 12 measured cases on GaN and SiC, ten of this method's conduction edges were within about 0.8 eV, as often high as low. MgO's was about 3 eV too low, and that of an oxide of Al and Ti 1.5 eV too high. So a change in the barrier for electrons between insulators was no better than predicting none.", "caveats": ["By our own rule, a cell is partly crystallised if its cations' strongest Bragg peak is over half a perfect crystal's. Glassy ones have 0.15 to 0.4 of it, and some lie between.", "The hybrid's gaps of these glasses can miss those of real films by about 2 eV either way. Silica's is 9.9 eV against a measured 8.9 (Afanas'ev and Stesmans, 2000), and MgO's barriers on GaN are 2.3 eV for holes and 0.1 for electrons, against a measured 1.2 and 2.8 (Supardan and colleagues, 2019)."], "against_photoemission": "This very pair wasn't compared. In the check's SiO₂ on GaN, the barrier for holes is within 0.1 eV of the median of 2 series of measurements (whose values span 1.2 eV). Nitrogen moves the valence edge, and this design may miss by another amount.", "quench_ps": 13.8, "partly_crystallised": false, "strongest_bragg_peak_of_the_cations": 0.17, "barriers_ev": {"electrons": 2.98, "holes": 0.392}, "r2scan_gap_at_one_k_point_ev": 0.707, "largest_force_left_ev_angstrom": 0.134, "structure_from_learned_potential": {"lattice_angstrom": [[9.567, 5.524, 0.0], [-9.567, 5.524, 0.0], [0.0, 0.0, 49.32]], "sites_fractional": [["Ga", 0.0036, 0.5093, 0.5677], ["Ga", 0.1784, 0.8379, 0.5707], ["Ga", 0.0035, 0.0007, 0.5695], ["Ga", 0.1689, 0.3346, 0.5679], ["Ga", 0.3335, 0.6693, 0.5676], ["Ga", 0.3377, 0.165, 0.5702], ["Ga", 0.4998, 0.5044, 0.5669], ["Ga", 0.6705, 0.8352, 0.571], ["Ga", 0.5075, 0.0083, 0.5683], ["Ga", 0.6709, 0.3384, 0.5673], ["Ga", 0.8282, 0.6647, 0.5689], ["Ga", 0.8361, 0.1701, 0.5693], ["N", 0.1724, 0.6722, 0.5545], ["N", 0.3393, 0.0025, 0.555], ["N", 0.1708, 0.1676, 0.5566], ["N", 0.3334, 0.5031, 0.5549], ["N", 0.5039, 0.8372, 0.5578], ["N", 0.5006, 0.3367, 0.5567], ["N", 0.6659, 0.6703, 0.5548], ["N", 0.8362, 0.002, 0.5571], ["N", 0.6712, 0.1702, 0.5548], ["N", 0.8355, 0.5046, 0.5548], ["N", 0.0035, 0.8318, 0.5581], ["N", 0.0025, 0.3379, 0.5567], ["Ga", 0.1675, 0.668, 0.5157], ["Ga", 0.3337, 0.9999, 0.5161], ["Ga", 0.1675, 0.1664, 0.5166], ["Ga", 0.3332, 0.5005, 0.5156], ["Ga", 0.501, 0.8341, 0.5168], ["Ga", 0.4995, 0.3331, 0.5164], ["Ga", 0.6669, 0.6676, 0.5158], ["Ga", 0.8335, 0.9999, 0.5169], ["Ga", 0.6672, 0.1668, 0.5158], ["Ga", 0.8337, 0.5009, 0.5158], ["Ga", 0.001, 0.8327, 0.5173], ["Ga", 1.0, 0.3339, 0.5165], ["N", 0.0, 0.5, 0.5033], ["N", 0.1667, 0.8333, 0.5033], ["N", 0.0, 0.0, 0.5033], ["N", 0.1667, 0.3333, 0.5033], ["N", 0.3333, 0.6667, 0.5033], ["N", 0.3333, 0.1667, 0.5033], ["N", 0.5, 0.5, 0.5033], ["N", 0.6667, 0.8333, 0.5033], ["N", 0.5, 0.0, 0.5033], ["N", 0.6667, 0.3333, 0.5033], ["N", 0.8333, 0.6667, 0.5033], ["N", 0.8333, 0.1667, 0.5033], ["Ga", 0.0, 0.5, 0.4636], ["Ga", 0.1667, 0.8333, 0.4636], ["Ga", 0.0, 0.0, 0.4636], ["Ga", 0.1667, 0.3333, 0.4636], ["Ga", 0.3333, 0.6667, 0.4636], ["Ga", 0.3333, 0.1667, 0.4636], ["Ga", 0.5, 0.5, 0.4636], ["Ga", 0.6667, 0.8333, 0.4636], ["Ga", 0.5, 0.0, 0.4636], ["Ga", 0.6667, 0.3333, 0.4636], ["Ga", 0.8333, 0.6667, 0.4636], ["Ga", 0.8333, 0.1667, 0.4636], ["N", 0.1667, 0.6667, 0.4506], ["N", 0.3333, 1.0, 0.4506], ["N", 0.1667, 0.1667, 0.4506], ["N", 0.3333, 0.5, 0.4506], ["N", 0.5, 0.8333, 0.4506], ["N", 0.5, 0.3333, 0.4506], ["N", 0.6667, 0.6667, 0.4506], ["N", 0.8333, 1.0, 0.4506], ["N", 0.6667, 0.1667, 0.4506], ["N", 0.8333, 0.5, 0.4506], ["N", 0.0, 0.8333, 0.4506], ["N", 1.0, 0.3333, 0.4506], ["Ga", 0.1667, 0.6667, 0.4109], ["Ga", 0.3333, 1.0, 0.4109], ["Ga", 0.1667, 0.1667, 0.4109], ["Ga", 0.3333, 0.5, 0.4109], ["Ga", 0.5, 0.8333, 0.4109], ["Ga", 0.5, 0.3333, 0.4109], ["Ga", 0.6667, 0.6667, 0.4109], ["Ga", 0.8333, 1.0, 0.4109], ["Ga", 0.6667, 0.1667, 0.4109], ["Ga", 0.8333, 0.5, 0.4109], ["Ga", 0.0, 0.8333, 0.4109], ["Ga", 1.0, 0.3333, 0.4109], ["N", 0.0, 0.5, 0.3979], ["N", 0.1667, 0.8333, 0.3979], ["N", 0.0, 0.0, 0.3979], ["N", 0.1667, 0.3333, 0.3979], ["N", 0.3333, 0.6667, 0.3979], ["N", 0.3333, 0.1667, 0.3979], ["N", 0.5, 0.5, 0.3979], ["N", 0.6667, 0.8333, 0.3979], ["N", 0.5, 0.0, 0.3979], ["N", 0.6667, 0.3333, 0.3979], ["N", 0.8333, 0.6667, 0.3979], ["N", 0.8333, 0.1667, 0.3979], ["Ga", 0.0, 0.5, 0.3582], ["Ga", 0.1667, 0.8333, 0.3582], ["Ga", 0.0, 0.0, 0.3582], ["Ga", 0.1667, 0.3333, 0.3582], ["Ga", 0.3333, 0.6667, 0.3582], ["Ga", 0.3333, 0.1667, 0.3582], ["Ga", 0.5, 0.5, 0.3582], ["Ga", 0.6667, 0.8333, 0.3582], ["Ga", 0.5, 0.0, 0.3582], ["Ga", 0.6667, 0.3333, 0.3582], ["Ga", 0.8333, 0.6667, 0.3582], ["Ga", 0.8333, 0.1667, 0.3582], ["N", 0.1667, 0.6667, 0.3453], ["N", 0.3333, 1.0, 0.3453], ["N", 0.1667, 0.1667, 0.3453], ["N", 0.3333, 0.5, 0.3453], ["N", 0.5, 0.8333, 0.3453], ["N", 0.5, 0.3333, 0.3453], ["N", 0.6667, 0.6667, 0.3453], ["N", 0.8333, 1.0, 0.3453], ["N", 0.6667, 0.1667, 0.3453], ["N", 0.8333, 0.5, 0.3453], ["N", 0.0, 0.8333, 0.3453], ["N", 1.0, 0.3333, 0.3453], ["H", 0.3333, 1.0, 0.3246], ["H", 0.1667, 0.1667, 0.3246], ["H", 0.3333, 0.5, 0.3246], ["H", 0.5, 0.8333, 0.3246], ["H", 0.6667, 0.6667, 0.3246], ["H", 0.6667, 0.1667, 0.3246], ["H", 0.8333, 0.5, 0.3246], ["H", 0.0, 0.8333, 0.3246], ["H", 1.0, 0.3333, 0.3246], ["Ga", 0.0024, 0.4991, 0.9993], ["Ga", 0.1647, 0.8411, 0.998], ["Ga", 0.9951, 0.0021, 0.0004], ["Ga", 0.1659, 0.3326, 0.0002], ["Ga", 0.331, 0.6675, 0.9997], ["Ga", 0.333, 0.1686, 0.9995], ["Ga", 0.5023, 0.5015, 0.0019], ["Ga", 0.6621, 0.8298, 0.0016], ["Ga", 0.4889, 0.9978, 0.9981], ["Ga", 0.663, 0.3332, 0.0067], ["Ga", 0.8345, 0.6713, 0.0021], ["Ga", 0.8278, 0.1597, 0.9995], ["N", 0.1643, 0.6715, 0.0121], ["N", 0.3295, 0.0026, 0.0135], ["N", 0.1659, 0.1671, 0.0125], ["N", 0.3341, 0.5015, 0.0132], ["N", 0.4959, 0.8352, 0.0122], ["N", 0.4972, 0.3328, 0.0147], ["N", 0.667, 0.6661, 0.0149], ["N", 0.8282, 0.9977, 0.0147], ["N", 0.6609, 0.164, 0.0117], ["N", 0.8341, 0.5006, 0.0117], ["N", 0.9987, 0.8356, 0.0138], ["N", 0.9948, 0.3285, 0.0126], ["Ga", 0.1669, 0.6685, 0.052], ["Ga", 0.3325, 1.0, 0.0524], ["Ga", 0.1666, 0.1666, 0.0524], ["Ga", 0.3331, 0.5005, 0.0527], ["Ga", 0.4991, 0.8336, 0.0523], ["Ga", 0.4977, 0.3327, 0.0541], ["Ga", 0.6668, 0.667, 0.0537], ["Ga", 0.8333, 0.9996, 0.0532], ["Ga", 0.6658, 0.1637, 0.0528], ["Ga", 0.8355, 0.5017, 0.0532], ["Ga", 0.0013, 0.8346, 0.0529], ["Ga", 0.9993, 0.3322, 0.0523], ["N", 0.0, 0.5, 0.0656], ["N", 0.1667, 0.8333, 0.0656], ["N", 0.0, 0.0, 0.0656], ["N", 0.1667, 0.3333, 0.0656], ["N", 0.3333, 0.6667, 0.0656], ["N", 0.3333, 0.1667, 0.0656], ["N", 0.5, 0.5, 0.0656], ["N", 0.6667, 0.8333, 0.0656], ["N", 0.5, 0.0, 0.0656], ["N", 0.6667, 0.3333, 0.0656], ["N", 0.8333, 0.6667, 0.0656], ["N", 0.8333, 0.1667, 0.0656], ["Ga", 0.0, 0.5, 0.1053], ["Ga", 0.1667, 0.8333, 0.1053], ["Ga", 0.0, 0.0, 0.1053], ["Ga", 0.1667, 0.3333, 0.1053], ["Ga", 0.3333, 0.6667, 0.1053], ["Ga", 0.3333, 0.1667, 0.1053], ["Ga", 0.5, 0.5, 0.1053], ["Ga", 0.6667, 0.8333, 0.1053], ["Ga", 0.5, 0.0, 0.1053], ["Ga", 0.6667, 0.3333, 0.1053], ["Ga", 0.8333, 0.6667, 0.1053], ["Ga", 0.8333, 0.1667, 0.1053], ["N", 0.1667, 0.6667, 0.1183], ["N", 0.3333, 1.0, 0.1183], ["N", 0.1667, 0.1667, 0.1183], ["N", 0.3333, 0.5, 0.1183], ["N", 0.5, 0.8333, 0.1183], ["N", 0.5, 0.3333, 0.1183], ["N", 0.6667, 0.6667, 0.1183], ["N", 0.8333, 1.0, 0.1183], ["N", 0.6667, 0.1667, 0.1183], ["N", 0.8333, 0.5, 0.1183], ["N", 0.0, 0.8333, 0.1183], ["N", 1.0, 0.3333, 0.1183], ["Ga", 0.1667, 0.6667, 0.158], ["Ga", 0.3333, 1.0, 0.158], ["Ga", 0.1667, 0.1667, 0.158], ["Ga", 0.3333, 0.5, 0.158], ["Ga", 0.5, 0.8333, 0.158], ["Ga", 0.5, 0.3333, 0.158], ["Ga", 0.6667, 0.6667, 0.158], ["Ga", 0.8333, 1.0, 0.158], ["Ga", 0.6667, 0.1667, 0.158], ["Ga", 0.8333, 0.5, 0.158], ["Ga", 0.0, 0.8333, 0.158], ["Ga", 1.0, 0.3333, 0.158], ["N", 0.0, 0.5, 0.171], ["N", 0.1667, 0.8333, 0.171], ["N", 0.0, 0.0, 0.171], ["N", 0.1667, 0.3333, 0.171], ["N", 0.3333, 0.6667, 0.171], ["N", 0.3333, 0.1667, 0.171], ["N", 0.5, 0.5, 0.171], ["N", 0.6667, 0.8333, 0.171], ["N", 0.5, 0.0, 0.171], ["N", 0.6667, 0.3333, 0.171], ["N", 0.8333, 0.6667, 0.171], ["N", 0.8333, 0.1667, 0.171], ["Ga", 0.0, 0.5, 0.2106], ["Ga", 0.1667, 0.8333, 0.2106], ["Ga", 0.0, 0.0, 0.2106], ["Ga", 0.1667, 0.3333, 0.2106], ["Ga", 0.3333, 0.6667, 0.2106], ["Ga", 0.3333, 0.1667, 0.2106], ["Ga", 0.5, 0.5, 0.2106], ["Ga", 0.6667, 0.8333, 0.2106], ["Ga", 0.5, 0.0, 0.2106], ["Ga", 0.6667, 0.3333, 0.2106], ["Ga", 0.8333, 0.6667, 0.2106], ["Ga", 0.8333, 0.1667, 0.2106], ["N", 0.1667, 0.6667, 0.2236], ["N", 0.3333, 1.0, 0.2236], ["N", 0.1667, 0.1667, 0.2236], ["N", 0.3333, 0.5, 0.2236], ["N", 0.5, 0.8333, 0.2236], ["N", 0.5, 0.3333, 0.2236], ["N", 0.6667, 0.6667, 0.2236], ["N", 0.8333, 1.0, 0.2236], ["N", 0.6667, 0.1667, 0.2236], ["N", 0.8333, 0.5, 0.2236], ["N", 0.0, 0.8333, 0.2236], ["N", 1.0, 0.3333, 0.2236], ["H", 0.3333, 1.0, 0.2443], ["H", 0.1667, 0.1667, 0.2443], ["H", 0.3333, 0.5, 0.2443], ["H", 0.5, 0.8333, 0.2443], ["H", 0.6667, 0.6667, 0.2443], ["H", 0.6667, 0.1667, 0.2443], ["H", 0.8333, 0.5, 0.2443], ["H", 0.0, 0.8333, 0.2443], ["H", 1.0, 0.3333, 0.2443], ["N", 0.4495, 0.3774, 0.914], ["Si", 0.6734, 0.6635, 0.9518], ["O", 0.6203, 0.7366, 0.7253], ["Si", 0.8623, 0.6293, 0.7656], ["Sr", 0.4028, 0.819, 0.9235], ["Si", 0.2036, 0.1521, 0.8422], ["Si", 0.387, 0.2443, 0.7206], ["O", 0.3021, 0.4773, 0.6505], ["O", 0.1961, 0.3555, 0.6051], ["O", 0.6963, 0.3352, 0.6036], ["Si", 0.1299, 0.5324, 0.8912], ["O", 0.6851, 0.9876, 0.7894], ["N", 0.1534, 0.8918, 0.9608], ["O", 0.1806, 0.2116, 0.8136], ["O", 0.3289, 0.2776, 0.8589], ["Si", 0.1671, 0.6978, 0.7746], ["Si", 0.3727, 0.0095, 0.6212], ["Sr", 0.875, 0.2005, 0.7708], ["N", 0.1282, 0.5355, 0.7837], ["O", 0.7837, 0.0962, 0.9641], ["Sr", 0.9875, 0.5324, 0.8225], ["N", 0.3331, 0.009, 0.9126], ["O", 0.875, 0.5724, 0.8603], ["Si", 0.6838, 0.3307, 0.7426], ["O", 0.1719, 0.4605, 0.8677], ["O", 0.8366, 0.1057, 0.6847], ["O", 0.3059, 0.6416, 0.9623], ["O", 0.0283, 0.488, 0.963], ["O", 0.2565, 0.0298, 0.8363], ["O", 0.0261, 0.5755, 0.6026], ["Si", 0.1706, 0.6763, 0.6203], ["O", 0.6618, 0.8029, 0.6078], ["N", 0.326, 0.3457, 0.7105], ["Si", 0.4535, 0.3513, 0.9464], ["Si", 0.7173, 0.2126, 0.8358], ["O", 0.1716, 0.0217, 0.7854], ["O", 0.9575, 0.8424, 0.9175], ["O", 0.2998, 0.7977, 0.7567], ["O", 0.7537, 0.2455, 0.7315], ["N", 0.9369, 0.819, 0.6508], ["Sr", 0.4744, 0.5778, 0.6867], ["Si", 0.2031, 0.3409, 0.7307], ["Si", 0.3205, 0.0221, 0.9458], ["O", 0.8184, 0.1747, 0.6065], ["Si", 0.8241, 0.4442, 0.8805], ["N", 0.0693, 0.0797, 0.8645], ["O", 0.5897, 0.2422, 0.826], ["O", 0.3541, 0.1301, 0.6057], ["Si", 0.6793, 0.9394, 0.8204], ["Sr", 0.6253, 0.1248, 0.6875], ["Si", 0.9286, 0.0905, 0.7073], ["O", 0.3167, 0.1716, 0.7498], ["O", 0.8505, 0.9801, 0.733], ["O", 0.3486, 0.1108, 0.7002], ["O", 0.8129, 0.8436, 0.8734], ["Sr", 0.5107, 0.7803, 0.7663], ["N", 0.6658, 0.8064, 0.9634], ["N", 0.1819, 0.082, 0.6513], ["O", 0.8494, 0.2854, 0.8167], ["Sr", 0.1861, 0.2746, 0.8981], ["Sr", 0.3745, 0.51, 0.8367], ["O", 0.4134, 0.2795, 0.7955], ["O", 0.4771, 0.5356, 0.6058], ["Si", 0.7839, 0.806, 0.7297], ["O", 0.7565, 0.6233, 0.6042], ["O", 0.121, 0.6334, 0.6503], ["O", 0.2949, 0.6305, 0.6076], ["Sr", 0.1918, 0.925, 0.7366], ["O", 0.0091, 0.0057, 0.6067], ["Si", 0.5956, 0.5084, 0.8982], ["Sr", 0.1197, 0.8513, 0.8781], ["Si", 0.8072, 0.8263, 0.9052], ["Si", 0.1693, 0.493, 0.9524], ["O", 0.2457, 0.5047, 0.7377], ["O", 0.5694, 0.537, 0.868], ["O", 0.5781, 0.774, 0.8247], ["O", 0.972, 0.8389, 0.8368], ["O", 0.4297, 0.9782, 0.9622], ["O", 0.7919, 0.953, 0.9192], ["Si", 0.9317, 0.9473, 0.8494], ["Si", 0.0535, 0.9569, 0.6334], ["O", 0.7244, 0.251, 0.649], ["Sr", 0.8559, 0.5437, 0.6407], ["N", 0.3703, 0.1924, 0.9611], ["O", 0.8444, 0.7018, 0.9626], ["O", 0.6316, 0.6188, 0.6505], ["O", 0.6997, 0.4359, 0.9001], ["Si", 0.9937, 0.8621, 0.9505], ["O", 0.5571, 0.312, 0.7226], ["N", 0.3913, 0.0086, 0.6549], ["O", 0.2094, 0.6995, 0.8907], ["O", 0.7856, 0.4983, 0.7449], ["O", 0.8713, 0.7754, 0.706], ["N", 0.6776, 0.6655, 0.9171], ["O", 0.0231, 0.0302, 0.6942], ["O", 0.84, 0.9826, 0.829], ["Si", 0.2358, 0.4792, 0.7719], ["O", 0.0325, 0.7021, 0.76], ["O", 0.627, 0.2671, 0.7731], ["O", 0.183, 0.3605, 0.9632], ["N", 0.5536, 0.5006, 0.9648], ["O", 0.7447, 0.2857, 0.8665], ["O", 0.1821, 0.4876, 0.9196], ["O", 0.3813, 0.5538, 0.7878], ["Si", 0.9862, 0.8729, 0.6827], ["O", 0.1391, 0.8828, 0.6886], ["Si", 0.8021, 0.9698, 0.9526], ["Si", 0.5111, 0.2089, 0.7965], ["Si", 0.2477, 0.9627, 0.8056], ["Sr", 0.065, 0.2425, 0.649], ["O", 0.0395, 0.2449, 0.72], ["Si", 0.3195, 0.4979, 0.619], ["Sr", 0.7354, 0.6559, 0.8313], ["O", 0.8217, 0.7498, 0.7577], ["O", 0.5388, 0.052, 0.6083], ["Sr", 0.4769, 0.1983, 0.8785], ["O", 0.1826, 0.7932, 0.804], ["O", 0.96, 0.4597, 0.8965], ["O", 0.411, 0.0387, 0.7955], ["Si", 0.2689, 0.0255, 0.6714], ["Si", 0.2504, 0.203, 0.782], ["N", 0.1848, 0.2997, 0.7659], ["Si", 0.6966, 0.2035, 0.6182], ["Si", 0.6459, 0.659, 0.6195], ["O", 0.8289, 0.5803, 0.7962], ["N", 0.2403, 0.847, 0.608], ["O", 0.6474, 0.0446, 0.8403], ["N", 0.96, 0.9866, 0.9624]]}, "structure_after_r2scan": {"lattice_angstrom": [[9.567, 5.524, 0.0], [-9.567, 5.524, 0.0], [0.0, 0.0, 49.32]], "sites_fractional": [["Ga", 0.0036, 0.5064, 0.5676], ["Ga", 0.1778, 0.8351, 0.5704], ["Ga", 0.0036, 0.9977, 0.5696], ["Ga", 0.1697, 0.3328, 0.5693], ["Ga", 0.3336, 0.6673, 0.5678], ["Ga", 0.3371, 0.1623, 0.5704], ["Ga", 0.5009, 0.5028, 0.5669], ["Ga", 0.6714, 0.8328, 0.5713], ["Ga", 0.5068, 0.006, 0.5685], ["Ga", 0.671, 0.3359, 0.5676], ["Ga", 0.8299, 0.663, 0.5686], ["Ga", 0.8349, 0.1672, 0.5691], ["N", 0.1726, 0.6696, 0.5544], ["N", 0.3391, 0.0005, 0.5549], ["N", 0.1707, 0.1663, 0.557], ["N", 0.3336, 0.5011, 0.5552], ["N", 0.5045, 0.8352, 0.5579], ["N", 0.5004, 0.3345, 0.5568], ["N", 0.6666, 0.6685, 0.5547], ["N", 0.8365, 0.9994, 0.557], ["N", 0.67, 0.168, 0.5545], ["N", 0.8357, 0.5018, 0.5548], ["N", 0.004, 0.8298, 0.5574], ["N", 0.0035, 0.3354, 0.557], ["Ga", 0.1676, 0.6678, 0.5158], ["Ga", 0.3338, 0.9998, 0.5162], ["Ga", 0.1675, 0.1665, 0.517], ["Ga", 0.3328, 0.5, 0.5159], ["Ga", 0.5011, 0.834, 0.5171], ["Ga", 0.4995, 0.3328, 0.5167], ["Ga", 0.667, 0.6675, 0.5159], ["Ga", 0.8335, 0.9995, 0.5171], ["Ga", 0.6669, 0.1666, 0.5158], ["Ga", 0.8336, 0.5006, 0.5159], ["Ga", 0.0009, 0.8325, 0.5172], ["Ga", 0.0004, 0.3336, 0.5168], ["N", 0.0, 0.5, 0.5033], ["N", 0.1667, 0.8333, 0.5033], ["N", 0.0, 0.0, 0.5033], ["N", 0.1667, 0.3333, 0.5033], ["N", 0.3333, 0.6667, 0.5033], ["N", 0.3333, 0.1667, 0.5033], ["N", 0.5, 0.5, 0.5033], ["N", 0.6667, 0.8333, 0.5033], ["N", 0.5, 0.0, 0.5033], ["N", 0.6667, 0.3333, 0.5033], ["N", 0.8333, 0.6667, 0.5033], ["N", 0.8333, 0.1667, 0.5033], ["Ga", 0.0, 0.5, 0.4636], ["Ga", 0.1667, 0.8333, 0.4636], ["Ga", 0.0, 0.0, 0.4636], ["Ga", 0.1667, 0.3333, 0.4636], ["Ga", 0.3333, 0.6667, 0.4636], ["Ga", 0.3333, 0.1667, 0.4636], ["Ga", 0.5, 0.5, 0.4636], ["Ga", 0.6667, 0.8333, 0.4636], ["Ga", 0.5, 0.0, 0.4636], ["Ga", 0.6667, 0.3333, 0.4636], ["Ga", 0.8333, 0.6667, 0.4636], ["Ga", 0.8333, 0.1667, 0.4636], ["N", 0.1667, 0.6667, 0.4506], ["N", 0.3333, 1.0, 0.4506], ["N", 0.1667, 0.1667, 0.4506], ["N", 0.3333, 0.5, 0.4506], ["N", 0.5, 0.8333, 0.4506], ["N", 0.5, 0.3333, 0.4506], ["N", 0.6667, 0.6667, 0.4506], ["N", 0.8333, 1.0, 0.4506], ["N", 0.6667, 0.1667, 0.4506], ["N", 0.8333, 0.5, 0.4506], ["N", 0.0, 0.8333, 0.4506], ["N", 1.0, 0.3333, 0.4506], ["Ga", 0.1667, 0.6667, 0.4109], ["Ga", 0.3333, 1.0, 0.4109], ["Ga", 0.1667, 0.1667, 0.4109], ["Ga", 0.3333, 0.5, 0.4109], ["Ga", 0.5, 0.8333, 0.4109], ["Ga", 0.5, 0.3333, 0.4109], ["Ga", 0.6667, 0.6667, 0.4109], ["Ga", 0.8333, 1.0, 0.4109], ["Ga", 0.6667, 0.1667, 0.4109], ["Ga", 0.8333, 0.5, 0.4109], ["Ga", 0.0, 0.8333, 0.4109], ["Ga", 1.0, 0.3333, 0.4109], ["N", 0.0, 0.5, 0.3979], ["N", 0.1667, 0.8333, 0.3979], ["N", 0.0, 0.0, 0.3979], ["N", 0.1667, 0.3333, 0.3979], ["N", 0.3333, 0.6667, 0.3979], ["N", 0.3333, 0.1667, 0.3979], ["N", 0.5, 0.5, 0.3979], ["N", 0.6667, 0.8333, 0.3979], ["N", 0.5, 0.0, 0.3979], ["N", 0.6667, 0.3333, 0.3979], ["N", 0.8333, 0.6667, 0.3979], ["N", 0.8333, 0.1667, 0.3979], ["Ga", 0.0, 0.5, 0.3582], ["Ga", 0.1667, 0.8333, 0.3582], ["Ga", 0.0, 0.0, 0.3582], ["Ga", 0.1667, 0.3333, 0.3582], ["Ga", 0.3333, 0.6667, 0.3582], ["Ga", 0.3333, 0.1667, 0.3582], ["Ga", 0.5, 0.5, 0.3582], ["Ga", 0.6667, 0.8333, 0.3582], ["Ga", 0.5, 0.0, 0.3582], ["Ga", 0.6667, 0.3333, 0.3582], ["Ga", 0.8333, 0.6667, 0.3582], ["Ga", 0.8333, 0.1667, 0.3582], ["N", 0.1667, 0.6667, 0.3453], ["N", 0.3333, 1.0, 0.3453], ["N", 0.1667, 0.1667, 0.3453], ["N", 0.3333, 0.5, 0.3453], ["N", 0.5, 0.8333, 0.3453], ["N", 0.5, 0.3333, 0.3453], ["N", 0.6667, 0.6667, 0.3453], ["N", 0.8333, 1.0, 0.3453], ["N", 0.6667, 0.1667, 0.3453], ["N", 0.8333, 0.5, 0.3453], ["N", 0.0, 0.8333, 0.3453], ["N", 1.0, 0.3333, 0.3453], ["H", 0.3333, 1.0, 0.3246], ["H", 0.1667, 0.1667, 0.3246], ["H", 0.3333, 0.5, 0.3246], ["H", 0.5, 0.8333, 0.3246], ["H", 0.6667, 0.6667, 0.3246], ["H", 0.6667, 0.1667, 0.3246], ["H", 0.8333, 0.5, 0.3246], ["H", 0.0, 0.8333, 0.3246], ["H", 1.0, 0.3333, 0.3246], ["Ga", 0.0026, 0.4984, 0.9989], ["Ga", 0.1641, 0.8402, 0.9977], ["Ga", 0.9946, 0.0011, 0.9999], ["Ga", 0.1656, 0.3322, 0.9998], ["Ga", 0.3303, 0.6668, 0.9988], ["Ga", 0.3323, 0.168, 0.999], ["Ga", 0.5016, 0.5003, 0.0015], ["Ga", 0.6616, 0.8289, 0.001], ["Ga", 0.4874, 0.9969, 0.9972], ["Ga", 0.6628, 0.3328, 0.006], ["Ga", 0.8339, 0.6707, 0.0018], ["Ga", 0.8273, 0.1586, 0.999], ["N", 0.1645, 0.6708, 0.0119], ["N", 0.329, 0.002, 0.0132], ["N", 0.1651, 0.1665, 0.0123], ["N", 0.3338, 0.5015, 0.013], ["N", 0.4953, 0.8346, 0.0117], ["N", 0.4969, 0.332, 0.0145], ["N", 0.6665, 0.6651, 0.0146], ["N", 0.8279, 0.9969, 0.0144], ["N", 0.6605, 0.1632, 0.0113], ["N", 0.8343, 0.5004, 0.0116], ["N", 0.9982, 0.8349, 0.0136], ["N", 0.9943, 0.3275, 0.0125], ["Ga", 0.1671, 0.6686, 0.0517], ["Ga", 0.3324, 1.0, 0.0522], ["Ga", 0.1664, 0.1665, 0.0522], ["Ga", 0.3331, 0.5006, 0.0525], ["Ga", 0.4988, 0.8335, 0.0519], ["Ga", 0.4976, 0.3327, 0.0538], ["Ga", 0.6668, 0.667, 0.0535], ["Ga", 0.8332, 0.9995, 0.053], ["Ga", 0.6656, 0.1636, 0.0525], ["Ga", 0.8356, 0.5017, 0.053], ["Ga", 0.0012, 0.8346, 0.0527], ["Ga", 0.9992, 0.332, 0.0521], ["N", 0.0, 0.5, 0.0656], ["N", 0.1667, 0.8333, 0.0656], ["N", 0.0, 0.0, 0.0656], ["N", 0.1667, 0.3333, 0.0656], ["N", 0.3333, 0.6667, 0.0656], ["N", 0.3333, 0.1667, 0.0656], ["N", 0.5, 0.5, 0.0656], ["N", 0.6667, 0.8333, 0.0656], ["N", 0.5, 0.0, 0.0656], ["N", 0.6667, 0.3333, 0.0656], ["N", 0.8333, 0.6667, 0.0656], ["N", 0.8333, 0.1667, 0.0656], ["Ga", 0.0, 0.5, 0.1053], ["Ga", 0.1667, 0.8333, 0.1053], ["Ga", 0.0, 0.0, 0.1053], ["Ga", 0.1667, 0.3333, 0.1053], ["Ga", 0.3333, 0.6667, 0.1053], ["Ga", 0.3333, 0.1667, 0.1053], ["Ga", 0.5, 0.5, 0.1053], ["Ga", 0.6667, 0.8333, 0.1053], ["Ga", 0.5, 0.0, 0.1053], ["Ga", 0.6667, 0.3333, 0.1053], ["Ga", 0.8333, 0.6667, 0.1053], ["Ga", 0.8333, 0.1667, 0.1053], ["N", 0.1667, 0.6667, 0.1183], ["N", 0.3333, 1.0, 0.1183], ["N", 0.1667, 0.1667, 0.1183], ["N", 0.3333, 0.5, 0.1183], ["N", 0.5, 0.8333, 0.1183], ["N", 0.5, 0.3333, 0.1183], ["N", 0.6667, 0.6667, 0.1183], ["N", 0.8333, 1.0, 0.1183], ["N", 0.6667, 0.1667, 0.1183], ["N", 0.8333, 0.5, 0.1183], ["N", 0.0, 0.8333, 0.1183], ["N", 1.0, 0.3333, 0.1183], ["Ga", 0.1667, 0.6667, 0.158], ["Ga", 0.3333, 1.0, 0.158], ["Ga", 0.1667, 0.1667, 0.158], ["Ga", 0.3333, 0.5, 0.158], ["Ga", 0.5, 0.8333, 0.158], ["Ga", 0.5, 0.3333, 0.158], ["Ga", 0.6667, 0.6667, 0.158], ["Ga", 0.8333, 1.0, 0.158], ["Ga", 0.6667, 0.1667, 0.158], ["Ga", 0.8333, 0.5, 0.158], ["Ga", 0.0, 0.8333, 0.158], ["Ga", 1.0, 0.3333, 0.158], ["N", 0.0, 0.5, 0.171], ["N", 0.1667, 0.8333, 0.171], ["N", 0.0, 0.0, 0.171], ["N", 0.1667, 0.3333, 0.171], ["N", 0.3333, 0.6667, 0.171], ["N", 0.3333, 0.1667, 0.171], ["N", 0.5, 0.5, 0.171], ["N", 0.6667, 0.8333, 0.171], ["N", 0.5, 0.0, 0.171], ["N", 0.6667, 0.3333, 0.171], ["N", 0.8333, 0.6667, 0.171], ["N", 0.8333, 0.1667, 0.171], ["Ga", 0.0, 0.5, 0.2106], ["Ga", 0.1667, 0.8333, 0.2106], ["Ga", 0.0, 0.0, 0.2106], ["Ga", 0.1667, 0.3333, 0.2106], ["Ga", 0.3333, 0.6667, 0.2106], ["Ga", 0.3333, 0.1667, 0.2106], ["Ga", 0.5, 0.5, 0.2106], ["Ga", 0.6667, 0.8333, 0.2106], ["Ga", 0.5, 0.0, 0.2106], ["Ga", 0.6667, 0.3333, 0.2106], ["Ga", 0.8333, 0.6667, 0.2106], ["Ga", 0.8333, 0.1667, 0.2106], ["N", 0.1667, 0.6667, 0.2236], ["N", 0.3333, 1.0, 0.2236], ["N", 0.1667, 0.1667, 0.2236], ["N", 0.3333, 0.5, 0.2236], ["N", 0.5, 0.8333, 0.2236], ["N", 0.5, 0.3333, 0.2236], ["N", 0.6667, 0.6667, 0.2236], ["N", 0.8333, 1.0, 0.2236], ["N", 0.6667, 0.1667, 0.2236], ["N", 0.8333, 0.5, 0.2236], ["N", 0.0, 0.8333, 0.2236], ["N", 1.0, 0.3333, 0.2236], ["H", 0.3333, 1.0, 0.2443], ["H", 0.1667, 0.1667, 0.2443], ["H", 0.3333, 0.5, 0.2443], ["H", 0.5, 0.8333, 0.2443], ["H", 0.6667, 0.6667, 0.2443], ["H", 0.6667, 0.1667, 0.2443], ["H", 0.8333, 0.5, 0.2443], ["H", 0.0, 0.8333, 0.2443], ["H", 1.0, 0.3333, 0.2443], ["N", 0.4408, 0.3763, 0.9133], ["Si", 0.6705, 0.6604, 0.9514], ["O", 0.6259, 0.7116, 0.7276], ["Si", 0.8688, 0.606, 0.7673], ["Sr", 0.391, 0.8186, 0.9215], ["Si", 0.1906, 0.1415, 0.8416], ["Si", 0.3669, 0.2335, 0.7205], ["O", 0.3266, 0.4891, 0.6512], ["O", 0.2048, 0.3552, 0.6065], ["O", 0.6948, 0.3296, 0.6038], ["Si", 0.1163, 0.5252, 0.8915], ["O", 0.6691, 0.9755, 0.7896], ["N", 0.1515, 0.8871, 0.9604], ["O", 0.159, 0.1882, 0.8125], ["O", 0.3166, 0.2735, 0.857], ["Si", 0.1705, 0.6825, 0.7779], ["Si", 0.3684, 0.0021, 0.621], ["Sr", 0.8456, 0.1849, 0.7692], ["N", 0.1359, 0.5231, 0.7878], ["O", 0.787, 0.0963, 0.9634], ["Sr", 0.9897, 0.4971, 0.8262], ["N", 0.3265, 0.0072, 0.912], ["O", 0.8776, 0.5701, 0.8608], ["Si", 0.6596, 0.3218, 0.7423], ["O", 0.1529, 0.4561, 0.8664], ["O", 0.7737, 0.0381, 0.692], ["O", 0.3047, 0.6404, 0.9613], ["O", 0.0275, 0.4861, 0.9626], ["O", 0.2472, 0.0214, 0.8365], ["O", 0.0271, 0.5694, 0.6026], ["Si", 0.1711, 0.672, 0.6203], ["O", 0.6674, 0.7987, 0.608], ["N", 0.2858, 0.3147, 0.7079], ["Si", 0.4459, 0.3499, 0.9457], ["Si", 0.6989, 0.2001, 0.8354], ["O", 0.1596, 0.0001, 0.785], ["O", 0.9537, 0.836, 0.9172], ["O", 0.3039, 0.7795, 0.7596], ["O", 0.7049, 0.2196, 0.7293], ["N", 0.9404, 0.8095, 0.6514], ["Sr", 0.4953, 0.559, 0.6887], ["Si", 0.1708, 0.3151, 0.7303], ["Si", 0.3171, 0.0213, 0.9452], ["O", 0.8098, 0.1642, 0.6055], ["Si", 0.816, 0.439, 0.8807], ["N", 0.0587, 0.0708, 0.8644], ["O", 0.5744, 0.2349, 0.826], ["O", 0.3518, 0.1245, 0.6057], ["Si", 0.6625, 0.9299, 0.8209], ["Sr", 0.6038, 0.1004, 0.6859], ["Si", 0.8991, 0.0559, 0.7093], ["O", 0.2953, 0.1518, 0.7487], ["O", 0.8572, 0.9559, 0.7369], ["O", 0.3587, 0.1119, 0.6997], ["O", 0.8072, 0.8316, 0.8731], ["Sr", 0.5122, 0.759, 0.7673], ["N", 0.6662, 0.8052, 0.963], ["N", 0.1834, 0.0762, 0.6515], ["O", 0.8276, 0.2621, 0.8155], ["Sr", 0.1767, 0.2701, 0.8962], ["Sr", 0.368, 0.5085, 0.8347], ["O", 0.3924, 0.2617, 0.7945], ["O", 0.4829, 0.5354, 0.6054], ["Si", 0.7896, 0.7835, 0.7327], ["O", 0.7615, 0.6193, 0.6036], ["O", 0.1238, 0.6285, 0.6502], ["O", 0.2974, 0.6277, 0.6075], ["Sr", 0.1998, 0.9052, 0.7379], ["O", 0.0098, 0.9902, 0.6063], ["Si", 0.5885, 0.5058, 0.8976], ["Sr", 0.1037, 0.8402, 0.876], ["Si", 0.8042, 0.8211, 0.9049], ["Si", 0.1681, 0.4907, 0.9518], ["O", 0.2151, 0.4782, 0.7378], ["O", 0.5638, 0.5327, 0.8671], ["O", 0.5642, 0.7627, 0.8242], ["O", 0.9606, 0.8388, 0.8342], ["O", 0.429, 0.9797, 0.9614], ["O", 0.7938, 0.951, 0.9188], ["Si", 0.9192, 0.9418, 0.8489], ["Si", 0.0506, 0.9513, 0.6344], ["O", 0.7201, 0.2401, 0.6492], ["Sr", 0.8561, 0.5345, 0.641], ["N", 0.3652, 0.191, 0.9606], ["O", 0.8418, 0.6978, 0.9623], ["O", 0.6399, 0.6073, 0.6501], ["O", 0.6901, 0.4311, 0.8994], ["Si", 0.992, 0.8572, 0.9501], ["O", 0.5368, 0.3349, 0.7256], ["N", 0.3856, 0.9967, 0.6545], ["O", 0.1936, 0.6918, 0.8911], ["O", 0.7895, 0.4804, 0.7454], ["O", 0.8773, 0.7609, 0.7078], ["N", 0.6731, 0.662, 0.9168], ["O", 0.0005, 0.0159, 0.6922], ["O", 0.8223, 0.9802, 0.8308], ["Si", 0.2253, 0.4564, 0.7718], ["O", 0.0379, 0.6806, 0.7609], ["O", 0.6106, 0.2599, 0.7732], ["O", 0.1838, 0.3599, 0.9628], ["N", 0.5501, 0.4982, 0.9643], ["O", 0.7377, 0.2833, 0.8653], ["O", 0.1751, 0.481, 0.919], ["O", 0.3786, 0.5246, 0.7849], ["Si", 0.9832, 0.8619, 0.6836], ["O", 0.1411, 0.8845, 0.6902], ["Si", 0.8025, 0.9677, 0.9521], ["Si", 0.4946, 0.1974, 0.7965], ["Si", 0.2378, 0.9489, 0.8064], ["Sr", 0.1264, 0.2595, 0.6611], ["O", 0.0073, 0.2212, 0.7187], ["Si", 0.3277, 0.4999, 0.6194], ["Sr", 0.7374, 0.6412, 0.8298], ["O", 0.826, 0.7258, 0.7604], ["O", 0.5346, 0.0465, 0.6079], ["Sr", 0.465, 0.1953, 0.8777], ["O", 0.1788, 0.7804, 0.8062], ["O", 0.9464, 0.4469, 0.8976], ["O", 0.4006, 0.0269, 0.7956], ["Si", 0.2694, 0.0194, 0.6717], ["Si", 0.2286, 0.1799, 0.7813], ["N", 0.1607, 0.2741, 0.765], ["Si", 0.6932, 0.196, 0.6182], ["Si", 0.6521, 0.6545, 0.6196], ["O", 0.838, 0.555, 0.7978], ["N", 0.2393, 0.8409, 0.6072], ["O", 0.6227, 0.0315, 0.8405], ["N", 0.9595, 0.9827, 0.9619]]}, "definitions": "The barrier for holes is the channel's valence edge less the insulator's, and that for electrons is the insulator's conduction edge less the channel's. By our own rule, the glass's valence edge passes over one filled level for every 20 anions, which in oxides usually puts it 0.2 to 0.7 eV under the highest, and with nitrogen can put it further. Its conduction edge passes over up to as many empty levels that are spread over fewer than ten atoms.", "run_times": ["r²SCAN and HSE06 on the channel's crystal (4 atoms): 11 s on 16 vCPUs (Intel Xeon).", "melt, quench and vibrations of the glass with PET-MAD, 6 runs (117 atoms): 1,943 to 2,346 s each on 4 vCPUs (AMD EPYC).", "r²SCAN relaxation of the glass in the DFT code, 6 runs (117 atoms): 270 to 652 s each on 16 vCPUs (AMD EPYC, Intel Xeon).", "levels of the glass in the DFT code, once with HSE06 and twice with dielectric-dependent PBE0, 6 runs (117 atoms): 281 to 407 s each on 16 vCPUs (Intel Xeon).", "melt and quench of the insulator on the channel with PET-MAD, 10 runs (296 atoms): 750 to 1,705 s each on 16 vCPUs (AMD EPYC, Intel Xeon).", "r²SCAN relaxation of the stack in the DFT code, 10 runs (386 atoms): 484 to 1,129 s each on 16 vCPUs (Intel Xeon)."]}